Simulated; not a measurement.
{"reaction": "Zr(SiH3)(NMe2)3 → Zr(SiH3)(NMe2)2 + NMe2", "what": "Loss of NMe2 from tris(dimethylamido)(silyl)zirconium as a radical, in the gas", "ligands": {"SiH3": "silyl", "NMe2": "dimethylamido"}, "about": "Each species is calculated as one uncharged molecule in vacuum, in its lowest form found, whatever its form in a real solid, liquid or vapour. Molecules are chosen to fill series, and some have never been made.", "series": ["Loss of NMe2 from M(SiH3)(NMe2)3 as a radical, in the gas", "Loss of X from Zr(SiH3)X3 as a radical, in the gas", "Loss of NMe2 from Zr(NMe2)3Z as a radical, in the gas"], "method": {"program": "The DFT code, in Gaussian basis sets, with all electrons and scalar relativity (X2C).", "structures": "Shapes, conformers and spins were searched with the learned potential OrbMol-v2. The lowest few of each spin were then relaxed in PBE0-D3(BJ), which also gave the harmonic vibrations. That used x2c-TZVPPall on C and H, and the energies' basis on other atoms.", "energies": "Single points on those structures, each with a search for lower electronic states, in x2c-TZVPPall (quadruple zeta from K on) with added diffuse functions, and with no counterpoise correction. Open shells are unrestricted, and so is a singlet where that lowers it. Each species has the spin that is lowest in ωB97M-V, which is the main method. ωB97M(2) is a double hybrid. Its second-order term can fail badly for a partly filled d shell, above all in the first row.", "CCSD(T)": "On restricted Hartree–Fock orbitals, in x2c-TZVPPall, plus MP2's change on going to x2c-QZVPPall with added diffuse functions. Hf to Hg instead have cc-pwCVTZ-PP and cc-pwCVQZ-PP, with core potentials. The valence is correlated, with any shells just under it, and the rest is frozen. It isn't extrapolated to a complete basis.", "thermal_terms": "An ideal gas at 1 bar, of rigid rotors with PBE0-D3(BJ)'s unscaled harmonic vibrations. The entropy of modes under about 100 cm⁻¹ is damped by Grimme's formula. Only one conformer counts, so entropies and free energies of floppy molecules are rough. All the methods share these terms, and the spin–orbit shift.", "charges_and_bond_orders": "Intrinsic charges and spin populations come from the DFT code's own form of intrinsic atomic orbitals, and bond orders are Wiberg–Mayer indices in similar orbitals.", "spin_orbit_coupling": "Its shift is that of self-consistent two-component PBE0, in a triple-zeta basis with spin–orbit core potentials on heavy atoms. A light degenerate radical has its first-order lowering instead, and a free F, Cl or Br atom has its hydride's shift plus that lowering (an atom's from the DFT code's built-in PBE atom)."}, "check_against_measurements": "This reaction counts as unchecked, as the check had too few cases like it. On 30 measured transition metals' bond enthalpies (nearly all to F, Cl or methyl, and none of them to Zr or Hf), ωB97M-V is off by a mean of 18 kJ/mol (4.8%), and passes the marks that were set beforehand.", "check_of_the_search": "Of 139 random reactions that were searched again, with 2.5 times the effort and other random starts, 0 of 263 species and 2 of 32 saddles came out over 4 kJ/mol lower. The largest fall in a barrier was 41 kJ/mol (13%). The reaction enthalpies moved by a mean of 0.1 kJ/mol (0.04%). That leaves out 1 whose repeat hadn't ended.", "products_less_reactants": {"enthalpy_at_298_K_kJ_per_mol": {"ωB97M-V": 394.7, "PBE0-D3(BJ)": 378.8, "r²SCAN-D4": 369.0, "ωB97M(2)": 403.7, "CCSD(T)": 403.6}, "agreement": "The 5 values agree on its sign. They span 35 kJ/mol, or 9% of ωB97M-V's.", "its_parts_kJ_per_mol": {"ωB97M-V electronic energy": 405.9, "spin–orbit shift": -0.1, "PBE0-D3(BJ) zero-point energy": -13.9, "heating to 298 K": 2.7}, "PBE0-D3(BJ)_entropy_at_298_K_J_per_mol_K": 208, "ωB97M-V_Gibbs_energy_at_1_bar_kJ_per_mol": {"298 K": 333, "500 K": 290, "700 K": 249}, "D3(BJ)_dispersion's_part_of_PBE0's_value_kJ_per_mol": 21.7}, "the_broken_bond_in_PBE0-D3(BJ)": {"ligand": "NMe2", "distances_Å": {"Zr–N": 2.023}, "bond_order": 1.04, "relaxed_force_constant_N_per_m": 302, "ligand's_intrinsic_charge_e": -0.26, "ligand's_Bader_charge_e": -0.55, "electronic_energy_to_part_the_unrelaxed_fragments_kJ_per_mol": 414, "their_relaxation_afterwards_kJ_per_mol": {"the rest": -23, "the ligand": -2}}, "ceilings_on_the_rate": {"method": "A rough ceiling, as no path was searched: the equilibrium constant, times the rate at which the two products would rejoin if every collision of hard spheres 5 Å across did so, and at most kT/h. A barrier to rejoining, a change of spin or the need to line up makes the real rate lower, perhaps by powers of ten. It's the forward rate alone, in the high-pressure limit, so a small molecule at a reactor's pressure can be far slower, and a surface far faster. The rates aren't checked against measurements, and an error of 10 kJ/mol changes one 8-fold at 300 °C. The methods share their entropies, whose error can be tenfold too, and isn't in the spread.", "200 °C": {"log10_of_the_rate_per_s": {"ωB97M-V": -22.8, "PBE0-D3(BJ)": -21.1, "r²SCAN-D4": -20.0, "ωB97M(2)": -23.8, "CCSD(T)": -23.8}, "spread_across_methods_in_powers_of_ten": 3.8, "in_ωB97M-V": {"set_by": "the products' parting", "ΔH_kJ_per_mol": 393, "log10_of_the_prefactor_of_exp(−ΔH/RT)_per_s": 20.6}}, "300 °C": {"log10_of_the_rate_per_s": {"ωB97M-V": -15.3, "PBE0-D3(BJ)": -13.8, "r²SCAN-D4": -13.0, "ωB97M(2)": -16.1, "CCSD(T)": -16.1}, "spread_across_methods_in_powers_of_ten": 3.2, "in_ωB97M-V": {"set_by": "the products' parting", "ΔH_kJ_per_mol": 392, "log10_of_the_prefactor_of_exp(−ΔH/RT)_per_s": 20.4}}, "400 °C": {"log10_of_the_rate_per_s": {"ωB97M-V": -10.0, "PBE0-D3(BJ)": -8.8, "r²SCAN-D4": -8.0, "ωB97M(2)": -10.7, "CCSD(T)": -10.7}, "spread_across_methods_in_powers_of_ten": 2.7, "in_ωB97M-V": {"set_by": "the products' parting", "ΔH_kJ_per_mol": 391, "log10_of_the_prefactor_of_exp(−ΔH/RT)_per_s": 20.3}}}, "species": [{"species": "Zr(SiH3)(NMe2)3", "name": "tris(dimethylamido)(silyl)zirconium", "formula": "C6H21N3SiZr", "spin": "singlet", "starts_relaxed": {"by the learned potential": 32, "by DFT, until clearly higher": 1}, "in_PBE0-D3(BJ)": {"bonds_to_the_centre": [{"ligand": "SiH3", "count": 1, "distances_Å": {"Zr–Si": 2.776}, "bond_order": 0.79, "relaxed_force_constant_N_per_m": 95, "ligand's_intrinsic_charge_e": -0.42}, {"ligand": "NMe2", "count": 3, "distances_Å": {"Zr–N": 2.023}, "bond_order": 1.04, "relaxed_force_constant_N_per_m": 302, "ligand's_intrinsic_charge_e": -0.26}], "angles_degrees": {"N–Zr–N": [114], "N–Zr–Si": [104]}, "centre's_charge_e": {"intrinsic": 1.21, "Bader": 2.19}, "dipole_moment_D": 4.17, "highest_filled_level_eV": -6.13, "orbital_gap_eV": 5.65, "zero_point_energy_kJ_per_mol": 703.2, "entropy_at_298_K_J_per_mol_K": 582, "strongest_harmonic_infrared_bands_[cm⁻¹,km/mol]": [[853, 293], [975, 341], [2129, 403], [2981, 381], [3022, 182]], "atoms_Å": "Zr 0.000 0.000 0.000; Si -1.145 1.328 -2.152; H -2.627 1.129 -2.295; H -0.595 0.932 -3.492; H -0.981 2.820 -2.118; C -0.277 -3.169 -0.404; N -0.786 -1.861 -0.094; C -2.207 -1.858 0.174; H -0.763 -3.594 -1.293; H 0.797 -3.130 -0.594; H -0.442 -3.872 0.425; H -2.463 -2.463 1.055; H -2.569 -0.837 0.360; H -2.782 -2.239 -0.679; C -0.005 2.395 1.619; N -0.595 1.075 1.607; C -1.497 0.854 2.703; H 0.639 2.545 0.742; H 0.613 2.563 2.513; H -0.768 3.182 1.581; H -0.987 0.958 3.671; H -2.329 1.571 2.695; H -1.918 -0.152 2.660; C 2.349 -0.701 -1.529; N 1.986 0.088 -0.373; C 3.104 0.781 0.206; H 3.060 -1.500 -1.278; H 1.464 -1.177 -1.973; H 2.796 -0.083 -2.318; H 2.790 1.360 1.077; H 3.884 0.081 0.537; H 3.568 1.472 -0.511"}}, {"species": "Zr(SiH3)(NMe2)2", "name": "bis(dimethylamido)(silyl)zirconium", "formula": "C4H15N2SiZr", "spin": "doublet", "⟨S²⟩_in_ωB97M-V": 0.752, "starts_relaxed": {"by the learned potential": 32, "by DFT, until clearly higher": 2}, "in_PBE0-D3(BJ)": {"bonds_to_the_centre": [{"ligand": "SiH3", "count": 1, "distances_Å": {"Zr–Si": 2.81}, "bond_order": 0.81, "relaxed_force_constant_N_per_m": 94, "ligand's_intrinsic_charge_e": -0.42}, {"ligand": "NMe2", "count": 2, "distances_Å": {"Zr–N": 2.007}, "bond_order": 1.11, "relaxed_force_constant_N_per_m": 316, "ligand's_intrinsic_charge_e": -0.25}], "angles_degrees": {"N–Zr–N": [122], "N–Zr–Si": [119]}, "centre's_charge_e": {"intrinsic": 0.91, "Bader": 1.69}, "centre's_intrinsic_spin_population": 1.08, "dipole_moment_D": 3.9, "highest_filled_level_eV": -4.45, "orbital_gap_eV": 2.96, "zero_point_energy_kJ_per_mol": 486.6, "entropy_at_298_K_J_per_mol_K": 511, "strongest_harmonic_infrared_bands_[cm⁻¹,km/mol]": [[848, 291], [970, 197], [2134, 187], [2985, 217], [3031, 236]], "atoms_Å": "Zr 0.000 0.000 0.000; Si -1.956 -0.251 2.002; H -1.631 0.447 3.289; H -3.290 0.309 1.604; H -2.255 -1.665 2.404; C 2.320 1.989 -0.820; N 1.240 1.577 0.034; C 0.993 2.476 1.135; H 2.128 2.974 -1.268; H 3.268 2.054 -0.270; H 2.460 1.277 -1.637; H 0.162 2.111 1.757; H 1.865 2.566 1.795; H 0.717 3.482 0.790; C 1.098 -1.668 -2.459; N 0.215 -1.476 -1.343; C -0.712 -2.563 -1.139; H 1.772 -0.815 -2.570; H 1.717 -2.567 -2.335; H 0.543 -1.776 -3.400; H -0.196 -3.511 -0.938; H -1.359 -2.366 -0.271; H -1.372 -2.707 -2.004"}}, {"species": "NMe2", "name": "dimethylaminyl radical", "formula": "C2H6N", "smiles": "C[N]C", "spin": "doublet", "⟨S²⟩_in_ωB97M-V": 0.754}], "run_times": ["search over shapes, conformers and spins, with the learned potential OrbMol-v2, 3 runs (9 to 32 atoms): 11 to 241 s each on 4 vCPUs (AMD EPYC).", "PBE0-D3(BJ) relaxations and vibrations, in the DFT code (32 atoms): 424 s on 16 vCPUs (AMD EPYC).", "single points in four functionals, with PBE0's charges and bond orders, in the DFT code (32 atoms): 205 s on 16 vCPUs (AMD EPYC).", "PBE0-D3(BJ) relaxations and vibrations, in the DFT code (23 atoms): 1,033 s on 8 vCPUs (AMD EPYC).", "single points in four functionals, with PBE0's charges and bond orders, in the DFT code (23 atoms): 573 s on 8 vCPUs (AMD EPYC).", "PBE0-D3(BJ) relaxations and vibrations, in the DFT code (9 atoms): 16 s on 4 vCPUs (AMD EPYC).", "single points in four functionals, with PBE0's charges and bond orders, in the DFT code (9 atoms): 31 s on 4 vCPUs (AMD EPYC).", "PBE0 single points without and with spin–orbit coupling, in the DFT code, 2 runs (23 to 32 atoms): 69 to 154 s each on 8 vCPUs (AMD EPYC).", "CCSD(T) in a triple-zeta basis, and MP2 in a quadruple-zeta one, in the DFT code, 2 runs (23 to 32 atoms): 67 to 73 s each on one H200.", "PBE0 single points without and with spin–orbit coupling, in the DFT code (9 atoms): 23 s on 4 vCPUs (AMD EPYC).", "CCSD(T) in a triple-zeta basis, and MP2 in a quadruple-zeta one, in the DFT code (9 atoms): 28 s on 8 vCPUs (AMD EPYC).", "PBE0-D3(BJ) single points of the two unrelaxed fragments, in the DFT code (23 atoms): 29 s on 8 vCPUs (AMD EPYC)."]}